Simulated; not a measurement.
{"material": "P4/nmm LaOF(100) on monolayer WSe₂", "what": "A dielectric film's permittivity, and the inverse capacitance of its ideal interface, calculated in r²SCAN+rVV10", "check_against_measurements": "The interface capacitance from this method failed its check against measurements, so it is only an ideal, abrupt interface's and shouldn't be taken for a real device's. On six measured capacitors it did worse than guessing, being about 60 m²/F too low for two of amorphous Al₂O₃, for which sapphire stood in, and from 7 too low to 9 too high for the others. The permittivities were far better than guessing, but also missed the bars that were set beforehand: the static one through a few crystals with soft modes, and the electronic one narrowly.", "cell": {"method": "Both lattices are from r²SCAN+rVV10 in VASP, and the channel is strained to fit the film. This is the pair's smallest fit, whose faces needn't be those that would grow. The learned potential PET-MAD, with D3's dispersion, relaxed 32 placings and chose the endings and how the two lie, on a thicker channel that was then cut to one layer. r²SCAN+rVV10 in our DFT code then relaxed the stack to 0.01 eV/Å, within any symmetry that it nearly had, and with the channel's furthest plane of atoms held where that potential left it. The DFT runs have no spin. It wasn't searched for unstable modes, and nothing tests whether the two would react.", "film": {"bulk_lattice_lengths_A": [4.059, 4.059, 5.797], "atoms": 132, "thickness_between_outer_atoms_A": 20.3, "plane_at_the_interface_before_relaxing": "4 La and 4 O and 4 F"}, "channel": {"bulk_lattice_lengths_A": [3.299, 3.299, 13.083], "atoms": 30, "thickness_between_outer_atoms_A": 3.4, "plane_at_the_interface_before_relaxing": "10 Se", "strain_in_the_plane": "+1.4% and −1.6%"}, "shortest_distance_across": "3.28 Å, from the channel's Se to the film's F"}, "warnings": ["The film meets the channel with a bare cut of its crystal, whose atoms lack neighbours. A real, passivated face may lie further off, and each Å of vacuum adds 11.3 m²/F."], "definitions": "The permittivity is along the film's normal. For a film of thickness t, 1/C per area is t/(ε ε₀) plus this one interface's inverse capacitance, and a capacitor's other interface adds its own. t counts from where the film would begin if all its atoms had the density of its middle, and each Å by which that plane is moved into the film adds 11.29/ε m²/F. A negative value only means that the film acts thinner than t. The added oxide thickness is the same quantity in Å of SiO₂. The channel's quantum capacitance is left out, and is a further term in series, which can be far larger. Here t counts from 1.99 Å above the channel's highest atom. Our DFT code's own output counts t from the input's dielectric_boundary, midway between the two sides, so it prints another value.", "with_relaxed_ions": {"method": "r²SCAN+rVV10, on 6×3 k-points with 0.026 eV of Fermi–Dirac smearing. A charged sheet over the film draws in 3×10¹² electrons per cm², and the values come from a straight line through the potential's change in the film. The ions relax in its field, at 0 K, with the film free along its normal and in shear but clamped in its plane. Constant forces cancel those that the first relaxation left.", "program": "Our DFT code (PAW, 500 eV)", "known_error": "The permittivity was a median of 4% from measurements at room temperature, on 39 crystals, but four of the five measured above 30 came out 18 to 110% too high. The inverse capacitance failed its check, and in trials on about 40 stacks a thicker film, a tighter relaxation or an electrode's finer k-mesh moved it by up to 0.8 m²/F, but for one that then fell into another structure.", "errors_from_the_lines_bend_and_any_leak_alone": {"permittivity": 0.05, "inverse_capacitance_m2_per_F": 0.03}, "static_permittivity": 15.0, "inverse_interface_capacitance_m2_per_F": 6.9, "added_oxide_thickness_A": 2.4}, "with_frozen_ions": {"method": "r²SCAN+rVV10, on 6×3 k-points with 0.026 eV of Fermi–Dirac smearing. A charged sheet over the film draws in 3×10¹² electrons per cm², and the values come from a straight line through the potential's change in the film. The ions are frozen.", "program": "Our DFT code (PAW, 500 eV)", "known_error": "The permittivity was 5% too high on average, against 36 measured crystals. This inverse capacitance wasn't compared with measurements. A k-mesh twice as fine moved it by up to 0.3 m²/F on ten electrodes. VASP repeated it within 0.5 on five of the six stacks that had a value in both codes.", "errors_from_the_lines_bend_and_any_leak_alone": {"permittivity": 0.002, "inverse_capacitance_m2_per_F": 0.02}, "electronic_permittivity": 3.55, "inverse_interface_capacitance_m2_per_F": 7.7, "added_oxide_thickness_A": 2.6}, "bulk_crystal": {"method": "The dielectric response of the film's bulk crystal in r²SCAN+rVV10, along the film's normal, at 0 K and in a fixed cell", "program": "our DFT code", "known_error": "Against measurements, the electronic value was 5% too high on average (41 crystals). The static one was a median of 5% off (43), but up to 60% too high where a mode is soft, and over three times too high in rutile.", "pressure_at_this_lattice_GPa": 0.3, "static_permittivity": 14.9, "electronic_permittivity": 3.55}, "structure": {"about": "As relaxed above. The first 132 atoms are the film's.", "cell_in_the_plane_A": [[0.0, 5.797], [-16.235, 0.0]], "symbols": "La O F La O F La O F La O F La O F La O F La O F La O F La O F La O F La O F La O F La O F La O F La O F La O F La O F La O F La O F La O F La O F La O F La O F La O F La O F La O F La O F La O F La O F La O F La O F La O F La O F La O F La O F La O F La O F La O F La O F La O F La O F La O F La O F La O F Se W Se Se W Se Se W Se Se W Se Se W Se Se W Se Se W Se Se W Se Se W Se Se W Se", "positions_A": "-10.15 1.54 32.58; -12.18 0.40 32.70; -12.18 3.13 32.64; -12.18 4.81 30.79; -10.15 0.27 30.71; -10.15 3.15 30.68; -10.15 1.50 28.64; -12.18 6.04 28.68; -12.18 3.14 28.67; -12.18 4.77 26.65; -10.15 0.23 26.64; -10.15 3.13 26.63; -10.15 1.48 24.60; -12.18 0.23 24.61; -12.18 3.13 24.61; -12.18 4.77 22.57; -10.15 0.23 22.57; -10.15 3.13 22.57; -10.15 1.49 20.55; -12.18 0.23 20.54; -12.18 3.13 20.54; -12.17 4.78 18.49; -10.15 0.24 18.51; -10.14 3.14 18.51; -10.15 1.51 16.51; -12.17 6.05 16.47; -12.17 3.15 16.47; -12.17 4.83 14.36; -10.14 0.29 14.44; -10.15 3.17 14.46; -10.14 1.57 12.56; -12.17 0.43 12.45; -12.19 3.18 12.49; -6.09 1.54 32.58; -8.12 0.40 32.70; -8.12 3.13 32.64; -8.12 4.81 30.79; -6.09 0.27 30.71; -6.09 3.15 30.68; -6.09 1.50 28.64; -8.12 6.04 28.68; -8.12 3.14 28.67; -8.12 4.77 26.65; -6.09 0.23 26.64; -6.09 3.13 26.63; -6.09 1.48 24.60; -8.12 0.23 24.61; -8.12 3.13 24.61; -8.12 4.77 22.57; -6.09 0.23 22.57; -6.09 3.13 22.57; -6.09 1.49 20.54; -8.12 0.23 20.54; -8.12 3.13 20.54; -8.12 4.79 18.49; -6.09 0.25 18.51; -6.09 3.14 18.51; -6.09 1.51 16.50; -8.12 6.05 16.47; -8.12 3.16 16.46; -8.12 4.82 14.35; -6.09 0.29 14.42; -6.09 3.17 14.45; -6.09 1.56 12.54; -8.12 0.41 12.43; -8.12 3.16 12.51; -2.03 1.54 32.58; -4.06 0.40 32.70; -4.06 3.13 32.64; -4.06 4.81 30.79; -2.03 0.27 30.71; -2.03 3.15 30.68; -2.03 1.50 28.64; -4.06 6.04 28.68; -4.06 3.14 28.67; -4.06 4.77 26.65; -2.03 0.23 26.64; -2.03 3.13 26.63; -2.03 1.48 24.60; -4.06 0.23 24.61; -4.06 3.13 24.61; -4.06 4.77 22.57; -2.03 0.23 22.57; -2.03 3.13 22.57; -2.03 1.49 20.55; -4.06 0.23 20.54; -4.06 3.13 20.54; -4.06 4.78 18.49; -2.03 0.24 18.51; -2.03 3.14 18.51; -2.03 1.51 16.51; -4.06 6.05 16.47; -4.06 3.16 16.46; -4.06 4.83 14.35; -2.03 0.29 14.44; -2.03 3.17 14.47; -2.03 1.57 12.57; -4.06 0.41 12.43; -4.05 3.17 12.50; -14.21 1.54 32.58; -16.24 0.40 32.70; -16.24 3.13 32.64; 0.00 4.81 30.79; -14.21 0.27 30.71; -14.21 3.15 30.68; -14.21 1.50 28.64; 0.00 6.04 28.68; -16.24 3.14 28.67; 0.00 4.77 26.65; -14.21 0.23 26.64; -14.21 3.13 26.63; -14.21 1.48 24.60; 0.00 0.23 24.61; 0.00 3.13 24.61; 0.00 4.77 22.57; -14.21 0.23 22.57; -14.21 3.13 22.57; -14.21 1.49 20.55; 0.00 0.23 20.54; 0.00 3.13 20.54; 0.00 4.78 18.49; -14.21 0.24 18.51; -14.21 3.14 18.52; -14.21 1.51 16.52; 0.00 6.05 16.47; 0.00 3.15 16.47; 0.00 4.83 14.36; -14.20 0.28 14.45; -14.21 3.17 14.48; -14.20 1.58 12.59; 0.00 0.43 12.45; -16.23 3.18 12.49; -6.21 5.09 6.07; -7.83 4.12 7.74; -6.20 5.08 9.42; -9.44 5.08 6.05; -11.08 4.12 7.70; -9.47 5.08 9.40; -7.82 2.20 6.07; -9.45 1.20 7.71; -7.84 2.19 9.39; -12.69 5.08 6.01; -14.33 4.12 7.66; -12.72 5.08 9.36; -11.06 2.19 6.03; -12.70 1.19 7.67; -11.10 2.19 9.34; -15.96 5.08 6.00; -1.33 4.12 7.68; -15.94 5.08 9.35; -14.32 2.18 6.00; -15.95 1.19 7.67; -14.33 2.19 9.31; -2.98 5.08 6.04; -4.58 4.12 7.73; -2.94 5.08 9.39; -1.35 2.18 6.02; -2.96 1.20 7.70; -1.32 2.19 9.33; -4.60 2.20 6.06; -6.21 1.21 7.73; -4.57 2.19 9.38"}, "run_times": ["structure search with the learned potential PET-MAD and D3 (192 atoms): 242 s on 16 vCPUs (AMD EPYC).", "r²SCAN+rVV10 relaxation of the stack in our DFT code (162 atoms): 1,051 s on 32 vCPUs (AMD EPYC).", "r²SCAN+rVV10 gating of the stack with frozen ions in our DFT code (162 atoms): 1,141 s on 32 vCPUs (AMD EPYC).", "r²SCAN+rVV10 gating of the stack with relaxed ions in our DFT code (162 atoms): 6,091 s on 60 vCPUs (Intel Xeon).", "r²SCAN+rVV10 dielectric response of the bulk crystal in our DFT code (6 atoms): 29 s on 16 vCPUs (AMD EPYC)."]}